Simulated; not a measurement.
{"formula": "PdTeSe4", "space_group": "C2/m", "property": "orbital make-up of the electronic states", "method": {"name": "r²SCAN+rVV10, with Löwdin's projections of the states", "program": "our DFT code", "known_error": "In our tests on 61 crystals, our DFT code and VASP agreed within 0.05 eV on a centre and 1 point on a share nine times in ten, but another choice of orbitals often changes a share by 10 to 60% of itself, and typically moves a centre by 0.1 eV, or by 0.3 for an early metal's d and 0.7 for a metal's p."}, "notes": ["Our DFT code projects the states on free atoms' orbitals, made orthogonal by Löwdin's method, and our own script averages over energy, so counts and shares are approximate.", "A shell's centre is the mean energy of the middle 80% of its filled states, over all its element's atoms, and its marks are the means around their 10% and 90% points. Its count includes its share of the bonds, so a formally empty shell has one too.", "Energies are from the Fermi level, and states are counted down to −12 eV, or −17 for Te 5s, Te 5p and Se 4p. A shell may have gaps between its marks, so its centre is a mean and needn't be a level. Weight in a distant band can pull a mark far out, and the centre too.", "Densities of states are of both spins, and are converged to about 5%, except beside narrow peaks and in dips. Those at the Fermi level are averaged over about 0.1 eV, so beside a steep edge they take in its tail.", "The rest of the states lies in shells that aren't named, such as most elements' outer s, or in no orbital, as between the atoms. Most metals' empty p shells aren't projected on, so their neighbours' counts and shares take in part of that weight.", "These states are calculated without spin–orbit coupling, which would split Se 4p and Te 5p."], "values": {"filled_shells": {"Pd 4d": {"electrons_per_atom": 9.0, "centre_eV": -2.95, "lower_mark_eV": -5.0, "upper_mark_eV": -1.5}, "Te 5s": {"electrons_per_atom": 2.0, "centre_eV": -10.9, "lower_mark_eV": -14.0, "upper_mark_eV": -4.4}, "Te 5p": {"electrons_per_atom": 3.7, "centre_eV": -3.17, "lower_mark_eV": -7.7, "upper_mark_eV": -0.8}, "Se 4p": {"electrons_per_atom": 4.2, "centre_eV": -3.54, "lower_mark_eV": -6.6, "upper_mark_eV": -0.9}}, "states_at_the_fermi_level_per_eV_per_atom": 0.096, "mean_states_per_eV_per_atom_in_ranges_from_the_fermi_level": {"−1.5 to 0 eV": 0.63, "−0.3 to 0 eV": 0.16, "0 to 0.3 eV": 0.066, "0 to 1.5 eV": 0.32}, "shares_at_the_fermi_level_percent": {"Se 4p": 77, "Te 5p": 7, "Pd 4d": 5, "Te 5s": 4, "the rest": 7}, "states_at_the_fermi_level_per_eV_per_atom_of_its_element": {"Pd 4d": 0.028, "Te 5s": 0.022, "Te 5p": 0.041, "Se 4p": 0.11}}, "structure": {"cell": {"a": 11.629, "b": 3.756, "c": 8.367, "beta": 125.11}, "sites": [["Pd", "2a", 0, 0, 0], ["Te", "2d", 0, 0.5, 0.5], ["Se", "4i", 0.1527, 0, 0.8008], ["Se", "4i", 0.3529, 0, 0.7804]], "relaxed_in": "r²SCAN+rVV10", "starting_structure": "a calculated one from the Alexandria database"}, "ground_state": {"method": "r²SCAN+rVV10", "program": "our DFT code", "energy_above_hull_meV_per_atom": 57, "magnetic_order": "none"}, "notes_on_the_results": {"notes": ["Within 1.5 eV of the Fermi level the density of states, per eV and atom and averaged over about 0.1 eV, is highest (0.99) at the lower end of that range. Within 1.5 eV of the Fermi level it is lowest (0.061) at +0.20 eV."]}, "run_times": {"this_property": ["Our DFT code, r²SCAN+rVV10 single point with density of states (6 atoms, 10×10×10 k-mesh, 19×19×19 k-mesh for the density of states): 75 s on 16 vCPUs (AMD EPYC)."]}}